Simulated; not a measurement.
{"material": "amorphous SiO₂/largely crystalline HfO₂ with an oxide layer of 75% Nb and 25% Zr", "family": "dipole layers between amorphous silica and largely crystalline hafnia", "design": {"dopant": "Nb", "codopant": "Zr", "share": 25}, "added_cations_1e14_per_cm2": {"Nb": 5.44, "Zr": 1.81}, "method": "Learned potentials made this structure. NEP89 quenched the two films, and PET-MAD relaxed them, and then, with every mass set to 25 u, melted the middle of the stack at 5000 K, held it at 3200 K for 4.5 ps, cooled it to 1400 K in 9 ps and then to 100 K, and relaxed it. r²SCAN at 500 eV (PAW, Γ point, dipole correction) then relaxed it for up to 12 steps, towards 0.12 eV/Å. Atoms tagged 0 stayed where the potentials put them, and those tagged 2 moved as one body. The undoped stacks' and crystalline oxides' values were calculated beforehand in the DFT code, with the same PAW files. A threshold shift is the vacuum step of a blank, which is the same stack with a layer of HfO₂, less this stack's.", "check_against_measurements": "This method missed its check: for six elements, differences between mean shifts were 0.32 V off, where 0.25 was allowed and predicting no change gives 0.44. That supports a large change's direction, and not its size. The other quantities are unchecked. No measured shift was compared for Nb. No measured shift was compared for Zr.", "limits": "There is no silicon channel, gate metal or fixed charge, and the layer was put at the interface by hand. The potentials have no explicit long-range electrostatics. PET-MAD's energies favour large dipoles more than r²SCAN's do, so it probably exaggerates differences between layers. The slab's free faces can set its gap. The melt's height is fixed by an assumed volume for each oxide, which the added thickness mostly repeats.", "note": "This is one small glass. Its step scatters from glass to glass by 0.6 to 1.2 V, depending on the layer, so only the mean of many is a prediction. A state's shares are as the DFT code divides it among the atoms, and another division would give other shares.", "zero_of_the_shifts": "The blank only adds HfO₂ to HfO₂, which should shift nothing, yet its vacuum step lies 0.26 ± 0.05 V from that of the stack with no layer, for an unknown cause. So the zero of these shifts is unsure by about that much, and those from the blank were mostly more negative than the measured ones. This layer's mean shift is negative from the blank and positive from the stack with no layer, so the calculation doesn't show which way it moves a threshold.", "threshold_shift_of_all_cells_V": {"mean": -0.156, "standard_error": 0.06, "cells": 126, "mean_from_the_stack_with_no_layer": 0.112}, "r2SCAN": {"vacuum_step_hafnia_less_silica_eV": -0.93, "slab_gap_eV": 2.931, "highest_filled_state_shares": {"O": 0.96, "Si": 0.0, "Hf": 0.04, "Nb": 0.0, "Zr": 0.0}, "lowest_empty_state_shares": {"O": 0.32, "Si": 0.01, "Hf": 0.04, "Nb": 0.62, "Zr": 0.0}, "threshold_shift_V": -1.455, "largest_force_left_eV_per_angstrom": 0.107, "dopants": {"Nb": {"effective_coordination_number": 4.68, "oxygen_bond_angstrom": 1.932, "share_of_its_oxygens_on_Si": 0.3, "share_of_its_oxygens_on_Hf": 0.56}, "Zr": {"effective_coordination_number": 5.04, "oxygen_bond_angstrom": 2.083, "share_of_its_oxygens_on_Si": 0.11, "share_of_its_oxygens_on_Hf": 0.44}}, "Si_O_Si_bridges": 43, "oxygens_on_one_Si": 10, "O_O_bonds": 0}, "structure_from_the_learned_potentials": {"cell_angstrom": [10.5, 10.5, 30.0], "elements": "O Si Si Si O O O Si O O O Si Si O Si O Si Si Si O Si O O Si O O O Si Si O O O O O Si O O Si O O Si O O O O Si O O Si O O O O Si O Si O O O Si Si O O Si O O O O O O O O Hf O O Hf O O O O Hf O O Hf Hf O Hf O O O Hf O Hf O O O O O Hf O Hf O O O Hf O O Hf O O Hf Hf O O Hf O O O O Hf Hf O O O O Hf O Hf O O Hf O O O Hf O O O Hf O Hf O O Hf O Nb O O O O O Nb Nb O O O O O O Zr Zr O O O O O Nb Nb Nb O O", "tags": "111000111110010001101110010110011100010110000011001010110000011100100001212122111212211222111112212121112212111121222211221111222212112222221121111111111111111111111111111", "positions_angstrom": [[4.94, 2.698, 12.483], [7.676, 4.674, 10.997], [6.605, 7.066, 9.352], [1.159, 3.825, 6.17], [6.919, 7.622, 6.186], [6.469, 1.469, 6.408], [0.08, 4.073, 10.038], [10.428, 4.308, 11.621], [0.078, 0.749, 10.69], [9.572, 0.551, 13.262], [4.274, 9.259, 11.53], [8.874, 3.632, 6.496], [10.361, 4.846, 8.671], [1.717, 2.027, 16.28], [3.841, 4.795, 5.974], [1.033, 4.197, 7.757], [7.846, 0.888, 7.085], [7.388, 1.654, 9.983], [3.427, 10.077, 10.422], [4.77, 3.497, 5.575], [6.122, 3.505, 13.285], [8.154, 1.035, 11.252], [8.729, 7.803, 13.585], [8.081, 8.376, 7.07], [1.217, 0.791, 8.407], [10.097, 2.825, 12.169], [1.856, 8.238, 7.588], [4.987, 1.314, 16.025], [0.76, 10.302, 9.615], [8.982, 2.022, 6.789], [10.392, 9.069, 9.04], [4.122, 1.506, 14.67], [5.718, 7.444, 10.644], [2.188, 4.428, 15.858], [2.26, 1.358, 7.304], [3.602, 4.779, 7.573], [3.718, 9.927, 8.798], [9.644, 1.317, 11.828], [2.317, 4.683, 5.382], [7.746, 3.263, 10.154], [4.576, 2.265, 10.967], [7.567, 8.204, 8.629], [1.594, 2.268, 6.156], [10.159, 4.002, 5.544], [4.715, 6.122, 5.653], [6.066, 3.047, 6.458], [3.484, 6.806, 12.166], [5.806, 1.519, 10.224], [0.318, 7.854, 8.063], [0.245, 6.421, 8.837], [1.908, 9.556, 10.483], [8.157, 9.908, 6.529], [4.161, 3.631, 10.136], [4.162, 3.597, 8.516], [1.35, 2.693, 13.96], [4.801, 7.773, 11.942], [7.372, 3.883, 5.934], [3.384, 2.216, 8.117], [7.768, 0.681, 8.67], [3.17, 9.232, 7.421], [5.41, 7.195, 6.662], [6.575, 4.635, 12.204], [7.467, 5.81, 9.879], [2.441, 5.846, 12.994], [5.585, 6.609, 8.178], [2.811, 0.039, 6.528], [3.422, 1.141, 10.902], [9.612, 7.793, 6.943], [8.996, 4.578, 7.818], [4.389, 8.449, 6.73], [5.712, 3.369, 8.03], [8.227, 6.993, 15.807], [4.14, 10.429, 24.189], [1.288, 2.797, 18.858], [5.612, 10.43, 22.804], [3.006, 0.002, 20.535], [2.847, 8.686, 24.562], [8.132, 6.928, 22.61], [2.973, 8.27, 17.1], [6.616, 8.573, 21.002], [4.913, 8.902, 17.842], [8.136, 3.429, 22.611], [9.223, 8.822, 17.92], [4.14, 3.429, 24.192], [6.724, 5.182, 23.096], [6.569, 7.262, 18.591], [0.519, 4.655, 19.156], [5.607, 6.93, 22.802], [0.041, 1.679, 24.612], [0.04, 8.68, 24.615], [6.787, 10.47, 20.307], [8.11, 2.199, 18.275], [7.804, 3.957, 19.113], [6.321, 1.858, 20.921], [4.188, 5.398, 20.666], [2.887, 10.43, 22.604], [5.288, 8.678, 24.618], [4.199, 7.591, 19.377], [9.392, 3.429, 24.193], [3.651, 2.078, 19.863], [1.474, 5.184, 23.09], [1.167, 1.205, 20.893], [9.597, 3.305, 20.085], [9.246, 1.871, 15.699], [1.477, 1.681, 23.089], [0.356, 6.933, 22.8], [0.475, 7.356, 16.42], [6.727, 1.679, 23.098], [4.299, 0.275, 17.063], [7.346, 2.472, 13.553], [0.819, 8.96, 17.839], [2.496, 6.852, 20.286], [5.612, 3.43, 22.805], [6.741, 4.973, 20.77], [1.476, 8.682, 23.088], [0.361, 10.431, 22.799], [0.039, 5.181, 24.615], [5.285, 5.181, 24.618], [2.185, 8.747, 21.016], [4.881, 3.474, 20.622], [9.39, 6.93, 24.192], [8.138, 10.423, 22.612], [5.69, 3.78, 18.744], [8.351, 9.876, 15.597], [4.37, 2.746, 16.78], [8.376, 0.374, 17.41], [2.885, 3.432, 22.608], [9.395, 10.427, 24.191], [8.098, 5.182, 24.566], [8.101, 1.682, 24.567], [8.344, 7.045, 17.782], [2.845, 5.186, 24.561], [6.777, 10.059, 18.323], [4.77, 10.07, 19.762], [6.726, 8.68, 23.095], [2.88, 6.939, 22.606], [0.36, 3.432, 22.8], [2.848, 1.683, 24.561], [4.137, 6.932, 24.19], [5.289, 1.679, 24.618], [5.773, 6.792, 20.393], [9.97, 4.724, 14.64], [8.098, 8.679, 24.568], [2.752, 1.761, 17.952], [6.828, 10.077, 13.654], [7.084, 8.369, 14.539], [2.205, 10.431, 18.655], [1.171, 5.203, 12.156], [6.587, 1.286, 15.966], [5.744, 7.708, 13.293], [8.803, 0.412, 20.06], [0.092, 3.206, 15.674], [5.625, 4.381, 16.76], [9.037, 5.12, 11.788], [5.715, 4.03, 14.799], [1.338, 5.281, 20.888], [10.296, 4.066, 17.226], [0.912, 7.714, 19.215], [7.361, 4.883, 17.251], [2.411, 6.405, 16.493], [9.982, 6.711, 14.672], [3.325, 4.583, 13.518], [9.145, 5.628, 18.989], [2.116, 5.675, 18.357], [10.382, 0.537, 18.006], [1.732, 6.648, 14.252], [10.258, 1.544, 19.7], [8.027, 0.86, 14.318], [2.916, 3.092, 14.681], [5.935, 8.493, 16.078], [4.541, 5.797, 16.73]]}, "structure_after_r2SCAN": {"cell_angstrom": [10.5, 10.5, 30.0], "elements": "O Si Si Si O O O Si O O O Si Si O Si O Si Si Si O Si O O Si O O O Si Si O O O O O Si O O Si O O Si O O O O Si O O Si O O O O Si O Si O O O Si Si O O Si O O O O O O O O Hf O O Hf O O O O Hf O O Hf Hf O Hf O O O Hf O Hf O O O O O Hf O Hf O O O Hf O O Hf O O Hf Hf O O Hf O O O O Hf Hf O O O O Hf O Hf O O Hf O O O Hf O O O Hf O Hf O O Hf O Nb O O O O O Nb Nb O O O O O O Zr Zr O O O O O Nb Nb Nb O O", "tags": "111000111110010001101110010110011100010110000011001010110000011100100001212122111212211222111112212121112212111121222211221111222212112222221121111111111111111111111111111", "positions_angstrom": [[4.884, 2.633, 12.455], [7.622, 4.652, 10.989], [6.601, 7.066, 9.348], [1.159, 3.825, 6.17], [6.919, 7.622, 6.186], [6.469, 1.469, 6.408], [0.015, 4.04, 10.02], [10.362, 4.27, 11.604], [0.042, 0.753, 10.661], [9.529, 0.494, 13.22], [4.225, 9.223, 11.526], [8.874, 3.632, 6.496], [10.361, 4.846, 8.671], [1.561, 1.866, 16.14], [3.841, 4.795, 5.974], [1.033, 4.197, 7.757], [7.846, 0.888, 7.085], [7.348, 1.63, 9.977], [3.401, 10.056, 10.418], [4.77, 3.497, 5.575], [6.059, 3.444, 13.247], [8.102, 0.982, 11.238], [8.645, 7.701, 13.499], [8.081, 8.376, 7.07], [1.217, 0.791, 8.407], [9.996, 2.797, 12.139], [1.856, 8.238, 7.588], [4.846, 1.132, 15.91], [0.747, 10.306, 9.608], [8.982, 2.022, 6.789], [10.392, 9.069, 9.04], [4.0, 1.324, 14.546], [5.691, 7.445, 10.617], [2.081, 4.249, 15.738], [2.26, 1.358, 7.304], [3.602, 4.779, 7.573], [3.718, 9.927, 8.798], [9.593, 1.278, 11.805], [2.317, 4.683, 5.382], [7.699, 3.236, 10.158], [4.536, 2.232, 10.933], [7.567, 8.204, 8.629], [1.594, 2.268, 6.156], [10.159, 4.002, 5.544], [4.715, 6.122, 5.653], [6.066, 3.047, 6.458], [3.425, 6.745, 12.087], [5.764, 1.484, 10.191], [0.318, 7.854, 8.063], [0.245, 6.421, 8.837], [1.882, 9.548, 10.478], [8.157, 9.908, 6.529], [4.146, 3.621, 10.133], [4.162, 3.597, 8.516], [1.309, 2.532, 13.796], [4.742, 7.723, 11.902], [7.372, 3.883, 5.934], [3.384, 2.216, 8.117], [7.768, 0.681, 8.67], [3.17, 9.232, 7.421], [5.41, 7.195, 6.662], [6.515, 4.596, 12.19], [7.436, 5.793, 9.874], [2.402, 5.77, 12.925], [5.585, 6.609, 8.178], [2.811, 0.039, 6.528], [3.376, 1.12, 10.886], [9.612, 7.793, 6.943], [8.996, 4.578, 7.818], [4.389, 8.449, 6.73], [5.712, 3.369, 8.03], [8.12, 6.798, 15.68], [3.907, 10.214, 24.052], [1.098, 2.599, 18.714], [5.38, 10.215, 22.668], [2.792, -0.222, 20.4], [2.615, 8.472, 24.425], [7.9, 6.713, 22.473], [2.848, 8.088, 16.969], [6.403, 8.367, 20.874], [4.761, 8.71, 17.737], [7.903, 3.214, 22.474], [9.022, 8.635, 17.784], [3.908, 3.215, 24.055], [6.492, 4.967, 22.959], [6.397, 7.084, 18.482], [0.336, 4.46, 19.027], [5.375, 6.716, 22.665], [-0.192, 1.464, 24.476], [-0.192, 8.466, 24.478], [6.587, 10.266, 20.204], [7.945, 2.039, 18.153], [7.63, 3.776, 19.038], [6.099, 1.656, 20.79], [3.983, 5.187, 20.528], [2.654, 10.216, 22.467], [5.055, 8.463, 24.481], [4.015, 7.409, 19.282], [9.159, 3.214, 24.056], [3.448, 1.88, 19.719], [1.241, 4.969, 22.954], [0.965, 0.992, 20.752], [9.416, 3.124, 19.966], [9.114, 1.734, 15.61], [1.245, 1.466, 22.952], [0.124, 6.718, 22.663], [0.333, 7.179, 16.296], [6.495, 1.465, 22.961], [4.156, 0.089, 16.943], [7.275, 2.405, 13.5], [0.617, 8.778, 17.701], [2.301, 6.65, 20.157], [5.379, 3.216, 22.668], [6.531, 4.766, 20.651], [1.244, 8.467, 22.951], [0.128, 10.216, 22.662], [-0.194, 4.966, 24.478], [5.053, 4.966, 24.481], [1.963, 8.538, 20.875], [4.664, 3.266, 20.511], [9.157, 6.715, 24.055], [7.906, 10.209, 22.475], [5.505, 3.574, 18.634], [8.239, 9.736, 15.476], [4.216, 2.558, 16.652], [8.186, 0.201, 17.311], [2.652, 3.217, 22.471], [9.162, 10.212, 24.054], [7.866, 4.967, 24.429], [7.868, 1.467, 24.43], [8.163, 6.844, 17.663], [2.612, 4.971, 24.424], [6.596, 9.888, 18.224], [4.577, 9.879, 19.652], [6.493, 8.465, 22.958], [2.648, 6.724, 22.469], [0.127, 3.217, 22.663], [2.616, 1.468, 24.424], [3.904, 6.717, 24.053], [5.056, 1.465, 24.481], [5.576, 6.592, 20.27], [9.928, 4.564, 14.484], [7.866, 8.464, 24.431], [2.585, 1.558, 17.823], [6.759, 9.967, 13.526], [7.029, 8.26, 14.473], [2.034, 10.226, 18.503], [1.12, 5.166, 12.083], [6.449, 1.111, 15.854], [5.659, 7.614, 13.252], [8.608, 0.237, 19.922], [-0.005, 3.038, 15.552], [5.461, 4.211, 16.704], [8.984, 5.102, 11.778], [5.593, 3.927, 14.741], [1.126, 5.089, 20.757], [10.148, 3.922, 17.074], [0.725, 7.529, 19.059], [7.194, 4.723, 17.178], [2.28, 6.237, 16.391], [9.888, 6.55, 14.547], [3.262, 4.489, 13.419], [8.97, 5.445, 18.882], [1.931, 5.491, 18.245], [10.203, 0.358, 17.874], [1.687, 6.538, 14.193], [10.065, 1.361, 19.557], [7.92, 0.757, 14.21], [2.842, 2.953, 14.545], [5.872, 8.332, 16.006], [4.382, 5.632, 16.683]]}, "run_times": ["melt and quench of 2 cells with the learned potential PET-MAD, 64 runs (171 atoms): 4,089 to 6,558 s each on 4 vCPUs (AMD EPYC).", "r²SCAN relaxation, 128 runs (171 atoms): 105 to 1,025 s each on 16 vCPUs (AMD EPYC, Intel Xeon).", "HSE06 single point, 4 runs (171 atoms): 503 to 756 s each on 16 vCPUs (AMD EPYC)."]}